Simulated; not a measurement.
{"series": "Core levels of the products of the adsorption of N2O on the Cl-ended (100) faces of Si and Ge", "what_changes": "the share of Ge", "about": "These values are gathered from the members' own records, and the series may have further members that aren't given here. A pair of members is compared in the methods that have both. The methods disagree on it if two put it in opposite orders, each by more than any stated margin, and it's otherwise too close to tell if one is within that margin. Signs are counted likewise. A percentage is null where the mean size is within the margin. Agreement between methods doesn't show that they're right.", "quantities": [{"quantity": "O 1s binding energy from the clean face's vacuum level, in eV", "methods_and_checks": ["Plane-wave PAW DFT in VASP 6.6.1, as the difference of total energies with and without a core hole, corrected on a surface for the hole's periodic images. Each functional takes the same structure, which r²SCAN+rVV10 in our DFT code relaxed, mostly from a learned potential's proposal. Each element's binding energies are tied to one measured line, so the functionals' agreement on their size shows little, and it's their changes between members that test them. The runs have a frozen core, and on our test molecules r²SCAN's 2p shifts of Al, Si, P and S were on average 6 to 7% larger than all-electron PySCF's, by up to 0.6 eV, and some metals' were off by as large a share or more. A small shift whose initial- and final-state parts nearly cancel can be off by a larger one. A member with unlike atoms of an element gives the sort that its note names. Unless the quantity names an element, that atom can be of another element from one member to the next, as the one that binds comes first. Outside metals each face has its own zero, its vacuum level, so a change of binding energy between faces includes that of their potentials, and spectra wouldn't show it as it stands. Members can differ in their site and coverage, and their own records have the known errors."], "members": [{"member": "Si(100)-(2×1), with one Cl on each dimer atom", "note": "1s of O, bonded to 2 Si of the surface", "r²SCAN": 537.07, "HSE06": 537.03, "PBEsol": 537.03}, {"member": "Si₀.₅Ge₀.₅(100)-(2×1), with one Cl on each dimer atom", "note": "1s of O, bonded to 2 Si of the surface", "r²SCAN": 537.17, "HSE06": 537.12, "PBEsol": 537.12}], "agreement": {"margin": 0.1, "all methods": {"on_each_member's_sign": {"agree": 2, "disagree": 0}, "on_each_pair's_order": {"agree": 0, "disagree": 0, "too_close_to_tell": 1}}, "HSE06 against r²SCAN": {"on_each_member's_sign": {"agree": 2, "disagree": 0}, "on_each_pair's_order": {"agree": 0, "disagree": 0, "too_close_to_tell": 1}, "mean_difference": -0.045, "mean_absolute_difference_as_percent_of_the_mean_size": 0.0, "mean_absolute_difference_in_changes_between_members_as_percent_of_their_mean_size": null}, "PBEsol against r²SCAN": {"on_each_member's_sign": {"agree": 2, "disagree": 0}, "on_each_pair's_order": {"agree": 0, "disagree": 0, "too_close_to_tell": 1}, "mean_difference": -0.045, "mean_absolute_difference_as_percent_of_the_mean_size": 0.0, "mean_absolute_difference_in_changes_between_members_as_percent_of_their_mean_size": null}}}, {"quantity": "shift from free N2O's O bonded to N, in eV", "methods_and_checks": ["Plane-wave PAW DFT in VASP 6.6.1, as the difference of total energies with and without a core hole, corrected on a surface for the hole's periodic images. Each functional takes the same structure, which r²SCAN+rVV10 in our DFT code relaxed, mostly from a learned potential's proposal. Each element's binding energies are tied to one measured line, so the functionals' agreement on their size shows little, and it's their changes between members that test them. The runs have a frozen core, and on our test molecules r²SCAN's 2p shifts of Al, Si, P and S were on average 6 to 7% larger than all-electron PySCF's, by up to 0.6 eV, and some metals' were off by as large a share or more. A small shift whose initial- and final-state parts nearly cancel can be off by a larger one. A member with unlike atoms of an element gives the sort that its note names. Unless the quantity names an element, that atom can be of another element from one member to the next, as the one that binds comes first. Outside metals each face has its own zero, its vacuum level, so a change of binding energy between faces includes that of their potentials, and spectra wouldn't show it as it stands. Members can differ in their site and coverage, and their own records have the known errors."], "members": [{"member": "Si(100)-(2×1), with one Cl on each dimer atom", "note": "1s of O, bonded to 2 Si of the surface; counted from free N2O's O bonded to N", "r²SCAN": -4.74, "HSE06": -4.65, "PBEsol": -4.79}, {"member": "Si₀.₅Ge₀.₅(100)-(2×1), with one Cl on each dimer atom", "note": "1s of O, bonded to 2 Si of the surface; counted from free N2O's O bonded to N", "r²SCAN": -4.64, "HSE06": -4.56, "PBEsol": -4.7}], "agreement": {"margin": 0.1, "all methods": {"on_each_member's_sign": {"agree": 2, "disagree": 0}, "on_each_pair's_order": {"agree": 0, "disagree": 0, "too_close_to_tell": 1}}, "HSE06 against r²SCAN": {"on_each_member's_sign": {"agree": 2, "disagree": 0}, "on_each_pair's_order": {"agree": 0, "disagree": 0, "too_close_to_tell": 1}, "mean_difference": 0.085, "mean_absolute_difference_as_percent_of_the_mean_size": 1.8, "mean_absolute_difference_in_changes_between_members_as_percent_of_their_mean_size": 10.0}, "PBEsol against r²SCAN": {"on_each_member's_sign": {"agree": 2, "disagree": 0}, "on_each_pair's_order": {"agree": 0, "disagree": 0, "too_close_to_tell": 1}, "mean_difference": -0.055, "mean_absolute_difference_as_percent_of_the_mean_size": 1.2, "mean_absolute_difference_in_changes_between_members_as_percent_of_their_mean_size": 10.0}}}, {"quantity": "N 1s binding energy from the clean face's vacuum level, in eV", "methods_and_checks": ["Plane-wave PAW DFT in VASP 6.6.1, as the difference of total energies with and without a core hole, corrected on a surface for the hole's periodic images. Each functional takes the same structure, which r²SCAN+rVV10 in our DFT code relaxed, mostly from a learned potential's proposal. Each element's binding energies are tied to one measured line, so the functionals' agreement on their size shows little, and it's their changes between members that test them. The runs have a frozen core, and on our test molecules r²SCAN's 2p shifts of Al, Si, P and S were on average 6 to 7% larger than all-electron PySCF's, by up to 0.6 eV, and some metals' were off by as large a share or more. A small shift whose initial- and final-state parts nearly cancel can be off by a larger one. A member with unlike atoms of an element gives the sort that its note names. Unless the quantity names an element, that atom can be of another element from one member to the next, as the one that binds comes first. Outside metals each face has its own zero, its vacuum level, so a change of binding energy between faces includes that of their potentials, and spectra wouldn't show it as it stands. Members can differ in their site and coverage, and their own records have the known errors."], "members": [{"member": "Si(100)-(2×1), with one Cl on each dimer atom", "note": "1s of N in N2 (which has no bond to the surface), bonded to N; its own record has a doubt. Its energy was slow to settle, probably as electrons drifted into a level that the hole pulls down, so every functional's value may include some or all of that transfer.", "r²SCAN": 406.71, "HSE06": 407.16, "PBEsol": 406.76}, {"member": "Si₀.₅Ge₀.₅(100)-(2×1), with one Cl on each dimer atom", "note": "1s of N in N2 (which has no bond to the surface), bonded to N; its own record has a doubt. Its energy was slow to settle, probably as electrons drifted into a level that the hole pulls down, so every functional's value may include some or all of that transfer.", "r²SCAN": 406.82, "HSE06": 407.27, "PBEsol": 406.8}], "agreement": {"margin": 0.1, "all methods": {"on_each_member's_sign": {"agree": 2, "disagree": 0}, "on_each_pair's_order": {"agree": 0, "disagree": 0, "too_close_to_tell": 1}}, "HSE06 against r²SCAN": {"on_each_member's_sign": {"agree": 2, "disagree": 0}, "on_each_pair's_order": {"agree": 1, "disagree": 0}, "mean_difference": 0.45, "mean_absolute_difference_as_percent_of_the_mean_size": 0.1, "mean_absolute_difference_in_changes_between_members_as_percent_of_their_mean_size": 0.0}, "PBEsol against r²SCAN": {"on_each_member's_sign": {"agree": 2, "disagree": 0}, "on_each_pair's_order": {"agree": 0, "disagree": 0, "too_close_to_tell": 1}, "mean_difference": 0.015, "mean_absolute_difference_as_percent_of_the_mean_size": 0.0, "mean_absolute_difference_in_changes_between_members_as_percent_of_their_mean_size": 63.6}}}, {"quantity": "shift from free N2O's N bonded to N, in eV", "methods_and_checks": ["Plane-wave PAW DFT in VASP 6.6.1, as the difference of total energies with and without a core hole, corrected on a surface for the hole's periodic images. Each functional takes the same structure, which r²SCAN+rVV10 in our DFT code relaxed, mostly from a learned potential's proposal. Each element's binding energies are tied to one measured line, so the functionals' agreement on their size shows little, and it's their changes between members that test them. The runs have a frozen core, and on our test molecules r²SCAN's 2p shifts of Al, Si, P and S were on average 6 to 7% larger than all-electron PySCF's, by up to 0.6 eV, and some metals' were off by as large a share or more. A small shift whose initial- and final-state parts nearly cancel can be off by a larger one. A member with unlike atoms of an element gives the sort that its note names. Unless the quantity names an element, that atom can be of another element from one member to the next, as the one that binds comes first. Outside metals each face has its own zero, its vacuum level, so a change of binding energy between faces includes that of their potentials, and spectra wouldn't show it as it stands. Members can differ in their site and coverage, and their own records have the known errors."], "members": [{"member": "Si(100)-(2×1), with one Cl on each dimer atom", "note": "1s of N in N2 (which has no bond to the surface), bonded to N; counted from free N2O's N bonded to N; its own record has a doubt. Its energy was slow to settle, probably as electrons drifted into a level that the hole pulls down, so every functional's value may include some or all of that transfer.", "r²SCAN": -1.8, "HSE06": -1.56, "PBEsol": -1.7}, {"member": "Si₀.₅Ge₀.₅(100)-(2×1), with one Cl on each dimer atom", "note": "1s of N in N2 (which has no bond to the surface), bonded to N; counted from free N2O's N bonded to N; its own record has a doubt. Its energy was slow to settle, probably as electrons drifted into a level that the hole pulls down, so every functional's value may include some or all of that transfer.", "r²SCAN": -1.7, "HSE06": -1.45, "PBEsol": -1.67}], "agreement": {"margin": 0.1, "all methods": {"on_each_member's_sign": {"agree": 2, "disagree": 0}, "on_each_pair's_order": {"agree": 0, "disagree": 0, "too_close_to_tell": 1}}, "HSE06 against r²SCAN": {"on_each_member's_sign": {"agree": 2, "disagree": 0}, "on_each_pair's_order": {"agree": 0, "disagree": 0, "too_close_to_tell": 1}, "mean_difference": 0.245, "mean_absolute_difference_as_percent_of_the_mean_size": 14.0, "mean_absolute_difference_in_changes_between_members_as_percent_of_their_mean_size": 10.0}, "PBEsol against r²SCAN": {"on_each_member's_sign": {"agree": 2, "disagree": 0}, "on_each_pair's_order": {"agree": 0, "disagree": 0, "too_close_to_tell": 1}, "mean_difference": 0.065, "mean_absolute_difference_as_percent_of_the_mean_size": 3.7, "mean_absolute_difference_in_changes_between_members_as_percent_of_their_mean_size": 70.0}}}, {"quantity": "shift from the substrate's own line, of a surface atom that the species has changed, in eV", "methods_and_checks": ["Plane-wave PAW DFT in VASP 6.6.1, as the difference of total energies with and without a core hole, corrected on a surface for the hole's periodic images. Each functional takes the same structure, which r²SCAN+rVV10 in our DFT code relaxed, mostly from a learned potential's proposal. Each element's binding energies are tied to one measured line, so the functionals' agreement on their size shows little, and it's their changes between members that test them. The runs have a frozen core, and on our test molecules r²SCAN's 2p shifts of Al, Si, P and S were on average 6 to 7% larger than all-electron PySCF's, by up to 0.6 eV, and some metals' were off by as large a share or more. A small shift whose initial- and final-state parts nearly cancel can be off by a larger one. A member with unlike atoms of an element gives the sort that its note names. Unless the quantity names an element, that atom can be of another element from one member to the next, as the one that binds comes first. Outside metals each face has its own zero, its vacuum level, so a change of binding energy between faces includes that of their potentials, and spectra wouldn't show it as it stands. Members can differ in their site and coverage, and their own records have the known errors."], "members": [{"member": "Si(100)-(2×1), with one Cl on each dimer atom", "note": "2p3/2 of surface Si bonded to Cl and 2 Si, and to O of the species", "r²SCAN": 1.71, "HSE06": 1.68, "PBEsol": 1.53}, {"member": "Si₀.₅Ge₀.₅(100)-(2×1), with one Cl on each dimer atom", "note": "2p3/2 of surface Si bonded to Cl and 2 Ge, and to O of the species", "r²SCAN": 1.58, "HSE06": 1.55, "PBEsol": 1.41}], "agreement": {"margin": 0.1, "all methods": {"on_each_member's_sign": {"agree": 2, "disagree": 0}, "on_each_pair's_order": {"agree": 1, "disagree": 0}}, "HSE06 against r²SCAN": {"on_each_member's_sign": {"agree": 2, "disagree": 0}, "on_each_pair's_order": {"agree": 1, "disagree": 0}, "mean_difference": -0.03, "mean_absolute_difference_as_percent_of_the_mean_size": 1.8, "mean_absolute_difference_in_changes_between_members_as_percent_of_their_mean_size": 0.0}, "PBEsol against r²SCAN": {"on_each_member's_sign": {"agree": 2, "disagree": 0}, "on_each_pair's_order": {"agree": 1, "disagree": 0}, "mean_difference": -0.175, "mean_absolute_difference_as_percent_of_the_mean_size": 10.6, "mean_absolute_difference_in_changes_between_members_as_percent_of_their_mean_size": 7.7}}}]}